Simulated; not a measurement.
{"formula": "Sc8PTe3Se3", "space_group": "R-3m", "property": "orbital make-up of the electronic states", "method": {"name": "r²SCAN, with Löwdin's projections of the states", "program": "our DFT code", "known_error": "In our tests on 61 crystals, our DFT code and VASP agreed within 0.05 eV on a centre and 1 point on a share nine times in ten, but another choice of orbitals often changes a share by 10 to 60% of itself, and typically moves a centre by 0.1 eV, or by 0.3 for an early metal's d and 0.7 for a metal's p."}, "notes": ["Our DFT code projects the states on free atoms' orbitals, made orthogonal by Löwdin's method, and our own script averages over energy, so counts and shares are approximate.", "A shell's centre is the mean energy of the middle 80% of its filled states, over all its element's atoms, and its marks are the means around their 10% and 90% points. Its count includes its share of the bonds, so a formally empty shell has one too.", "Energies are from the Fermi level, and states are counted down to −17 eV. A shell may have gaps between its marks, so its centre is a mean and needn't be a level. Weight in a distant band can pull a mark far out, and the centre too.", "Densities of states are of both spins, and are converged to about 5%, except beside narrow peaks and in dips. Those at the Fermi level are averaged over about 0.1 eV, so beside a steep edge they take in its tail.", "The rest of the states lies in shells that aren't named, such as most elements' outer s, or in no orbital, as between the atoms. Most metals' empty p shells aren't projected on, so their neighbours' counts and shares take in part of that weight.", "The d shell of Sc is wide enough to take in part of the neighbours' states, so its weight in the filled states and at the Fermi level can be too high.", "These states are calculated without spin–orbit coupling, which would split Se 4p and Te 5p."], "values": {"filled_shells": {"Sc 3d": {"electrons_per_atom": 2.0, "centre_eV": -2.58, "lower_mark_eV": -7.5, "upper_mark_eV": -0.2}, "P 3p": {"electrons_per_atom": 4.0, "centre_eV": -3.76, "lower_mark_eV": -5.4, "upper_mark_eV": -3.1}, "Te 5s": {"electrons_per_atom": 1.7, "centre_eV": -12.58, "lower_mark_eV": -13.0, "upper_mark_eV": -11.8}, "Te 5p": {"electrons_per_atom": 4.7, "centre_eV": -4.17, "lower_mark_eV": -5.8, "upper_mark_eV": -2.8}, "Se 4p": {"electrons_per_atom": 4.7, "centre_eV": -5.28, "lower_mark_eV": -6.3, "upper_mark_eV": -4.0}}, "states_at_the_fermi_level_per_eV_per_atom": 0.43, "mean_states_per_eV_per_atom_in_ranges_from_the_fermi_level": {"−1.5 to 0 eV": 0.4, "−0.3 to 0 eV": 0.58, "0 to 0.3 eV": 0.41, "0 to 1.5 eV": 1.0}, "shares_at_the_fermi_level_percent": {"Sc 3d": 88, "Te 5p": 3, "Se 4p": 2, "the rest": 8}, "states_at_the_fermi_level_per_eV_per_atom_of_its_element": {"Sc 3d": 0.7, "P 3p": 0.017, "Te 5s": 0.003, "Te 5p": 0.055, "Se 4p": 0.035}}, "structure": {"cell": {"a": 7.859, "c": 19.826}, "sites": [["Sc", "6c", 0, 0, 0.2636], ["Sc", "18h", 0.1576, 0.8424, 0.0699], ["P", "3a", 0, 0, 0], ["Te", "9d", 0.5, 0, 0.5], ["Se", "9e", 0.5, 0, 0]], "relaxed_in": "r²SCAN", "starting_structure": "a calculated one from the Alexandria database"}, "ground_state": {"method": "r²SCAN", "program": "our DFT code", "energy_above_hull_meV_per_atom": 93, "magnetic_order": "none"}, "notes_on_the_results": {"notes": ["Within 1.5 eV of the Fermi level the density of states, per eV and atom and averaged over about 0.1 eV, is highest (1.84) at the upper end of that range. Unaveraged, it is under 0.002, as in a gap or a very light band, from about −2.22 to −1.42 eV."]}, "run_times": {"this_property": ["Our DFT code, r²SCAN single point with density of states (15 atoms, 6×6×6 k-mesh, 10×10×10 k-mesh for the density of states): 63 s on 16 vCPUs (Intel Xeon)."]}}